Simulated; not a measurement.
{"formula": "Sr3TeS2", "space_group": "Immm", "property": "spin–orbit splittings at the band edges", "method": {"name": "r²SCAN with spin–orbit coupling", "program": "dft", "known_error": "In our tests on 11 semiconductors with no atom heavier than tellurium, r²SCAN's split-off energies were typically 5% under the measured ones (in Carrier and Wei, arXiv:cond-mat/0403409), while its gaps are usually too narrow, and its spin splittings have had only one test against measurement (Sakano et al., arXiv:1205.3005)."}, "notes": ["The bands, and so the gap, were made self-consistent with spin–orbit coupling, with no atom moved.", "The crystal has an inversion, which with time reversal keeps every level twofold, so no band's spins are split.", "Coordinates of k are in the reciprocal axes of the conventional cell.", "The remaining notes are on the crystal's structure and ground state.", "The gap in r²SCAN+rVV10 is typically 20 to 30% too narrow, by our tests.", "With spin–orbit coupling a gap in r²SCAN+rVV10 is usually too narrow, so it needn't be nearer the real one than the gap without."], "caution": "Some of these results are doubtful; see the notes after them.", "structure": {"cell": {"a": 4.384, "b": 6.296, "c": 13.246}, "sites": [["Sr", "2a", 0, 0, 0], ["Sr", "4i", 0, 0, 0.3176], ["Te", "2d", 0.5, 0, 0.5], ["S", "4j", 0.5, 0, 0.165]], "relaxed_in": "r²SCAN+rVV10", "starting_structure": "a calculated one from the Alexandria database"}, "values": {"r²SCAN_gap_without_the_coupling_eV": 2.23, "r²SCAN_gap_with_the_coupling_eV": 2.13, "valence_top_at": "Γ", "conduction_bottom_at": "zone-boundary point k = (0.5, 0, 0.5)", "valence_spin_splitting_meV": 0, "valence_spin_splitting_coefficient_α_eV_Å": 0, "conduction_spin_splitting_meV": 0, "conduction_spin_splitting_coefficient_α_eV_Å": 0}, "ground_state": {"method": "r²SCAN+rVV10", "program": "dft", "energy_above_hull_meV_per_atom": 55, "magnetic_order": "none"}, "notes_on_the_results": {"notes": ["Without the coupling, the valence edge at Γ has three levels within 392 meV. With it, the second pair of levels there lies 313 meV lower than the first, and the third 706 meV lower. The closest fit to one threefold level has a split-off energy of 477 meV. That doesn't count as a value, since levels so far apart may be unrelated, and fit by chance.", "Without the coupling, the conduction edge isn't a threefold level that lies clear of the other bands, so it gets no split-off energy."]}, "run_times": {"this_property": ["r²SCAN single point, 2 runs (6 atoms): 6 s (48 k-points) and 10 s (192 k-points) on 4 vCPUs (AMD EPYC).", "r²SCAN single point with band energies, 2 runs (6 atoms, 48 k-points): 8 s (bands at 24 k-points) and 13 s (bands at 78 k-points) on 4 vCPUs (AMD EPYC).", "r²SCAN+SOC single point with band energies (6 atoms, 48 k-points, with a search for the band edges over many further k-points): 9 s on 16 vCPUs (AMD EPYC).", "Together these used 4.9 vCPU-minutes."]}}